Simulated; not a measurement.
{"material": "amorphous Ge₁₄S₅₀Se₃₆", "nominal_atomic_percent": {"Ge": 14.0, "S": 50.0, "Se": 36.0}, "how_its_cells_were_made": "A learned potential (a NEP) cooled 6 melts of about 100 atoms (starting temperature 1200 K) at 0.7 K/ps, under 0.3 GPa, and another, PET-MAD, annealed them. VASP, in r²SCAN+rVV10 without spin, then relaxed each glass's atoms and volume at 0 K. The melts were cooled under a load, which was chosen to bring six trial glasses near their measured densities. So fast a quench leaves more disorder than a real glass has, and the composition may really crystallise or unmix.", "cell": "Number 5 of 6. One cell's values scatter about the glass's.", "atoms_in_the_cell": {"Ge": 14, "S": 50, "Se": 36}, "structure": {"method": "A learned potential's quench, last relaxed in r²SCAN+rVV10 by our DFT code.", "cubic_cell_side_angstrom": 14.225, "positions_angstrom": {"Ge": [[11.92, 3.85, 7.27], [5.2, 7.26, 8.98], [9.16, 1.66, 7.7], [4.38, 9.43, 11.9], [7.4, 10.24, 13.18], [0.63, 4.11, 0.97], [2.86, 6.8, 13.58], [9.13, 4.75, 5.9], [8.29, 10.16, 1.82], [2.32, 5.99, 10.25], [2.89, 5.53, 2.78], [12.01, 2.62, 13.57], [10.1, 5.21, 0.16], [8.62, 6.77, 2.8]], "S": [[4.11, 12.58, 13.56], [6.3, 7.83, 7.08], [13.92, 7.64, 8.97], [5.58, 9.67, 6.54], [2.58, 3.51, 1.9], [3.55, 5.84, 8.41], [4.3, 9.19, 9.68], [4.02, 5.74, 4.64], [6.97, 4.75, 12.46], [3.89, 1.76, 12.49], [2.55, 8.99, 13.08], [13.22, 12.76, 11.0], [11.19, 0.74, 12.65], [8.1, 5.88, 0.82], [6.62, 4.39, 10.41], [12.11, 4.35, 12.13], [7.8, 1.92, 2.67], [13.51, 10.35, 13.36], [9.98, 11.69, 11.36], [7.45, 8.62, 3.22], [1.02, 7.86, 10.49], [3.08, 0.4, 3.71], [1.93, 13.67, 8.86], [11.57, 12.62, 7.77], [0.76, 4.35, 10.34], [9.92, 6.6, 6.89], [10.7, 3.21, 1.04], [7.71, 0.27, 1.42], [7.96, 3.52, 7.33], [12.66, 12.18, 1.83], [6.13, 0.02, 9.23], [10.9, 5.57, 8.38], [1.83, 11.25, 2.11], [3.88, 5.82, 11.86], [12.0, 11.35, 0.11], [1.91, 0.37, 7.06], [3.55, 12.84, 4.69], [6.65, 11.29, 0.79], [0.94, 3.16, 8.69], [2.31, 11.64, 8.76], [10.46, 9.84, 10.26], [6.17, 8.42, 12.71], [0.3, 10.96, 8.52], [7.09, 6.19, 9.66], [11.0, 3.72, 5.24], [4.67, 11.68, 11.77], [8.83, 9.28, 9.33], [10.09, 4.86, 12.18], [13.74, 4.76, 2.8], [12.8, 0.47, 11.29]], "Se": [[0.04, 4.11, 6.91], [10.78, 10.74, 6.74], [10.98, 6.88, 3.04], [0.75, 6.58, 3.08], [4.69, 1.74, 8.97], [9.64, 13.45, 1.71], [7.83, 11.78, 11.38], [12.88, 10.41, 3.23], [0.53, 11.93, 12.43], [0.66, 5.93, 13.64], [5.06, 11.93, 3.42], [9.18, 0.23, 5.79], [3.93, 1.55, 6.83], [11.64, 6.92, 0.79], [9.32, 11.71, 3.27], [7.21, 2.69, 13.19], [7.57, 5.2, 4.23], [12.27, 14.16, 4.63], [3.74, 10.28, 2.19], [5.12, 2.45, 14.21], [8.11, 0.84, 9.7], [13.92, 1.46, 4.07], [3.47, 9.24, 6.03], [6.21, 1.74, 4.16], [0.33, 9.09, 7.37], [11.39, 1.92, 8.53], [9.34, 9.31, 14.1], [0.73, 11.04, 4.07], [1.18, 0.31, 2.64], [2.71, 0.0, 13.13], [14.21, 2.08, 14.18], [6.9, 14.15, 5.54], [13.26, 12.94, 6.47], [3.78, 8.05, 4.06], [4.3, 6.68, 1.2], [8.63, 10.68, 7.46]]}}, "density": {"method": "The volume that VASP's r²SCAN+rVV10 gave after the learned potential's quench.", "known_error": "It was about 4% under the measured density in 32 chalcogenide glasses and films.", "g_per_cm3": 3.15}, "thermal_conductivity": {"method": "Calculated by the harmonic theory of Allen and Feldman, in r²SCAN+rVV10 without spin, by our plane-wave PAW DFT code. That relaxed the cell's atoms again at its volume, to 0.003 eV/Å, and found its force constants by perturbation theory, at 300 eV and Γ. They were interpolated to 4×4×4 wavevectors, with the long-ranged forces of the Born charges. A mode's diffusivity sums its couplings to the others by the heat flux, and we gave that sum's delta function a Gaussian's standard deviation of 0.51 meV, which is four spacings of the lower half of the modes. The modes have Bose–Einstein statistics, and the structure is frozen at every temperature. Anharmonicity, the long free paths of sound waves, any electrons' heat and a film's interfaces are left out.", "known_error": "It usually reads low, and it failed its check on changes. For about 35 chalcogenide glasses and films at room temperature, it gave a median of about 0.75 of the measured value, and 0.6 to 1.15 for eight in ten. Most bulk selenides read about 0.7, as did Ge₂Sb₂Te₅, the best-measured film, while one laboratory's films and two Te-rich glasses mostly read high. It followed the changes among bulk Ge–Ga–Se glasses, but among like tellurides it did worse than assuming none. Other temperatures are unchecked, and many such glasses soften or crystallise below 600 K.", "at_300_k_w_per_m_k": 0.137, "along_x_y_and_z_at_300_k_w_per_m_k": [0.15, 0.132, 0.128], "by_temperature_w_per_m_k": {"100 K": 0.122, "150 K": 0.13, "200 K": 0.134, "250 K": 0.136, "300 K": 0.137, "400 K": 0.138, "500 K": 0.139, "600 K": 0.139}}, "dielectric_response": {"method": "Perturbation theory in r²SCAN+rVV10 by our DFT code, on one shifted k-point, with the ions' part from the harmonic modes at Γ. One soft mode can dominate that part in a cell.", "known_error": "These weren't checked against measurements, and defect levels in a quenched cell's gap can inflate them. In 99 chalcogenide cells the electronic constant was a median 6% above that of a method in VASP, and the static one 9%.", "electronic_dielectric_constant": 5.35, "static_dielectric_constant": 6.52, "mean_born_charges_e": {"Ge": 2.47, "S": -0.57, "Se": -0.17}}, "run_times": ["r²SCAN+rVV10 relaxation, perturbation theory with a field and Allen–Feldman sums in our DFT code (100 atoms): 743 s on 16 vCPUs (AMD EPYC)."]}